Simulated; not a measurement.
{"material": "amorphous Ge₂₆Te₆₇Se₇", "nominal_atomic_percent": {"Ge": 26.0, "Se": 7.0, "Te": 67.0}, "how_its_cells_were_made": "A learned potential (a NEP) cooled 6 melts of about 100 atoms (starting temperature 1200 K) at 0.7 K/ps, under 0.3 GPa, and another, PET-MAD, annealed them. VASP, in r²SCAN+rVV10 without spin, then relaxed each glass's atoms and volume at 0 K. The melts were cooled under a load, which was chosen to bring six trial glasses near their measured densities. So fast a quench leaves more disorder than a real glass has, and the composition may really crystallise or unmix.", "cell": "Number 2 of 6. One cell's values scatter about the glass's.", "atoms_in_the_cell": {"Ge": 26, "Se": 7, "Te": 67}, "structure": {"method": "A learned potential's quench, last relaxed in r²SCAN+rVV10 by our DFT code.", "cubic_cell_side_angstrom": 15.019, "positions_angstrom": {"Ge": [[10.58, 3.59, 2.91], [5.26, 0.32, 14.51], [9.17, 7.59, 3.75], [11.46, 7.68, 10.53], [2.37, 6.51, 4.61], [13.65, 2.03, 5.49], [0.85, 13.21, 9.6], [7.11, 3.36, 13.54], [0.38, 9.84, 14.71], [5.76, 11.96, 12.74], [4.24, 0.3, 10.23], [14.66, 11.9, 2.13], [6.18, 14.88, 7.2], [12.51, 0.03, 2.78], [11.21, 7.21, 6.82], [14.9, 6.4, 13.64], [13.3, 0.6, 7.64], [2.99, 14.02, 2.36], [13.41, 11.23, 8.26], [11.98, 14.08, 10.99], [6.1, 1.05, 1.71], [4.13, 7.21, 7.57], [11.02, 10.68, 1.77], [7.81, 8.45, 0.42], [9.75, 11.03, 11.11], [8.2, 1.99, 10.25]], "Se": [[10.12, 13.07, 12.22], [14.72, 13.71, 7.39], [14.69, 7.75, 0.58], [1.66, 10.86, 1.43], [0.56, 5.49, 3.43], [9.41, 2.46, 1.12], [2.76, 8.63, 3.7]], "Te": [[4.66, 3.14, 8.29], [13.31, 11.5, 14.85], [1.11, 2.0, 13.27], [9.16, 1.94, 12.7], [7.24, 10.24, 11.42], [13.53, 10.55, 4.14], [2.29, 5.29, 13.48], [4.78, 2.37, 12.92], [1.65, 10.18, 5.85], [1.86, 9.44, 12.63], [12.72, 4.9, 13.45], [7.8, 5.72, 12.71], [4.42, 4.86, 4.27], [1.79, 6.26, 7.12], [13.7, 12.01, 10.87], [6.83, 4.17, 9.94], [13.59, 1.88, 10.02], [1.39, 1.82, 10.48], [12.75, 4.4, 1.73], [4.37, 9.61, 6.29], [6.09, 6.32, 6.04], [10.83, 14.5, 8.27], [11.1, 14.37, 0.55], [6.45, 12.5, 1.98], [11.19, 7.9, 2.17], [12.61, 5.33, 10.72], [9.65, 9.04, 5.86], [14.12, 1.98, 1.86], [4.08, 1.19, 3.33], [4.31, 12.2, 3.7], [5.65, 8.06, 13.98], [3.22, 13.72, 14.75], [6.69, 2.13, 6.22], [5.95, 11.08, 8.2], [0.18, 14.4, 13.75], [9.52, 5.49, 7.98], [3.7, 12.84, 11.38], [14.97, 7.8, 11.42], [11.03, 1.59, 4.54], [6.86, 8.32, 2.84], [2.3, 1.79, 6.91], [3.69, 5.53, 0.89], [3.5, 14.41, 7.61], [13.4, 4.17, 7.07], [7.23, 14.01, 13.44], [8.96, 7.49, 9.76], [8.96, 5.01, 4.4], [7.08, 3.57, 1.24], [11.87, 12.47, 5.21], [8.01, 14.64, 2.84], [11.19, 9.3, 12.53], [8.96, 10.77, 14.98], [2.87, 4.67, 10.19], [4.66, 10.54, 14.72], [10.34, 11.31, 8.63], [9.53, 11.87, 3.83], [12.88, 6.13, 5.15], [9.44, 6.49, 14.91], [0.47, 14.19, 3.14], [12.61, 0.42, 13.46], [6.92, 14.67, 9.78], [12.98, 8.29, 8.44], [1.23, 10.66, 8.72], [7.22, 12.64, 6.3], [4.52, 7.03, 10.11], [10.37, 2.26, 8.78], [2.15, 3.75, 2.35]]}}, "density": {"method": "The volume that VASP's r²SCAN+rVV10 gave after the learned potential's quench.", "known_error": "It was about 4% under the measured density in 32 chalcogenide glasses and films.", "g_per_cm3": 5.39}, "thermal_conductivity": {"method": "Calculated by the harmonic theory of Allen and Feldman, in r²SCAN+rVV10 without spin, by our plane-wave PAW DFT code. That relaxed the cell's atoms again at its volume, to 0.003 eV/Å, and found its force constants by perturbation theory, at 300 eV and Γ. They were interpolated to 4×4×4 wavevectors. The long-ranged forces of the Born charges are left out in this cell, where the filled and empty levels at that k-point, which may be a defect's, lie within 0.5 eV, and the levels there are smeared by 0.05 eV. A mode's diffusivity sums its couplings to the others by the heat flux, and we gave that sum's delta function a Gaussian's standard deviation of 0.28 meV, which is four spacings of the lower half of the modes. The modes have Bose–Einstein statistics, and the structure is frozen at every temperature. Anharmonicity, the long free paths of sound waves, any electrons' heat and a film's interfaces are left out.", "known_error": "It usually reads low, and it failed its check on changes. For about 35 chalcogenide glasses and films at room temperature, it gave a median of about 0.75 of the measured value, and 0.6 to 1.15 for eight in ten. Most bulk selenides read about 0.7, as did Ge₂Sb₂Te₅, the best-measured film, while one laboratory's films and two Te-rich glasses mostly read high. It followed the changes among bulk Ge–Ga–Se glasses, but among like tellurides it did worse than assuming none. Other temperatures are unchecked, and many such glasses soften or crystallise below 600 K.", "at_300_k_w_per_m_k": 0.128, "along_x_y_and_z_at_300_k_w_per_m_k": [0.121, 0.137, 0.127], "by_temperature_w_per_m_k": {"100 K": 0.121, "150 K": 0.125, "200 K": 0.127, "250 K": 0.128, "300 K": 0.128, "400 K": 0.129, "500 K": 0.129, "600 K": 0.129}}, "run_times": ["r²SCAN+rVV10 relaxation, perturbation theory and Allen–Feldman sums in our DFT code (100 atoms): 3,207 s on 16 vCPUs (AMD EPYC)."]}